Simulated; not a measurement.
{"formula": "Li2PbGeS4", "space_group": "I-42m", "property": "an insulator's optical gap, which is its quasiparticle gap less the exciton's binding", "method": {"name": "G₀W₀ with the Wannier–Mott model, starting from the crystal as relaxed in r²SCAN", "program": "dft", "as_run": ["Optical gap by G₀W₀, with the Wannier–Mott model in place of the Bethe–Salpeter equation, in the DFT code, from r²SCAN's states on its structure from r²SCAN. Spin–orbit coupling, phonons and the ions' screening are left out."], "by_quantity": ["optical gap: G₀W₀ and the Wannier–Mott model, for the lowest exciton, which may be dark or indirect; with the binding by the Wannier–Mott model"], "in_general": "The lowest singlet exciton's binding energy is taken off G₀W₀'s gap from r²SCAN, which copper can make 1 eV too low. Spin–orbit coupling, phonons and the ions' screening are left out. The result missed 45 measured optical gaps above 3 eV by 0.4 eV on average, against HSE06's 0.8. It was 0.3 eV too high in d⁰ and f⁰ oxides under 5 eV, probably partly because our basis is incomplete, and averaged 0.3 too low above 5 eV. The DFT code calculates the quasiparticle levels and solves the equation. Our own scripts extrapolate both in k-points and basis, subtract the binding from the gap, and solve the Wannier–Mott model for an exciton that is too wide.", "caveats": ["No parameter was fitted to measurement, but r²SCAN is G₀W₀'s usual start here because it came nearest to measured gaps in tests, which may have included this crystal."]}, "notes": ["Optical gap by G₀W₀, with the Wannier–Mott model in place of the Bethe–Salpeter equation, in the DFT code, from r²SCAN's states on its structure from r²SCAN. Spin–orbit coupling, phonons and the ions' screening are left out."], "caution": "Some of these results are doubtful; see the notes after them.", "structure": {"cell": {"a": 6.523, "c": 7.871}, "sites": [["Li", "4d", 0, 0.5, 0.25], ["Pb", "2a", 0, 0, 0], ["Ge", "2b", 0, 0, 0.5], ["S", "8i", 0.197, 0.197, 0.3388]], "relaxed_in": "r²SCAN", "starting_structure": "a measured one from the Crystallography Open Database"}, "values": {"optical_gap_by_G₀W₀_and_the_Wannier–Mott_model_in_eV": "3.45 (with the binding by the Wannier–Mott model)", "energy_of_the_lowest_direct_exciton_by_G₀W₀_and_the_Wannier–Mott_model_in_eV": 3.5, "excess_of_the_least_direct_gap_over_the_band_gap_by_G₀W₀_before_the_exciton_in_eV": 0.05, "binding_energy_of_the_exciton_that_the_optical_gap_counts_in_eV": "0.08 (by the Wannier–Mott model)", "band_gap_by_G₀W₀_before_the_exciton_in_eV": 3.53, "is_found_to_have_a_dark_or_weak_lowest_exciton_with_no_bright_line_within_0.4_eV_(counted_as_no_if_its_brightness_isn't_calculated)": false}, "notes_on_the_results": {"notes": ["Band gap by G₀W₀: 3.53 eV, indirect, from the zone-boundary point k = (0.5, 0, 0.5) to a point near k = (0.29, 0.29, 0.57). The least direct gap is 3.58 eV, at a point near k = (0.65, 0, 0.21). Other k-points, in another valley or along a flat band, lie so near an edge in energy that whether the gap is direct is too close to tell. Taken at face value, the valence band is 0.06 eV lower at a point near k = (0.68, 0, 0.17) than at the zone-boundary point k = (0.5, 0, 0.5), and the conduction band is about as high at a point near k = (0.67, 0, 0.16) as at a point near k = (0.29, 0.29, 0.57). Here k is in the reciprocal axes of the conventional cell.", "The bands' curvature at r²SCAN's least direct gap suggests, by its mean over directions, an exciton with a radius of 15 Å, too wide for the equation's k-meshes, so the equation wasn't tried. The Wannier–Mott model stands in, with r²SCAN's masses and an electronic permittivity of 6.70 by perturbation theory. It gives a binding energy of 0.08 eV. The model is solved variationally, with a hydrogen-like orbit that has its own radius along each axis, since a mean over directions would bind this exciton too weakly. The exciton's brightness isn't calculated.", "Optical gap: 3.45 eV, with a numerical error of about 0.09 eV. The binding energy is taken off the band gap, which lies a little under the least direct one.", "Spin–orbit coupling narrows r²SCAN's gap by 0.89 eV, which isn't included."], "on_the_method": {"caveats": ["The bands' curvature at r²SCAN's least direct gap suggests, by its mean over directions, an exciton with a radius of 15 Å, too wide for the equation's k-meshes, so the equation wasn't tried. The Wannier–Mott model stands in, with r²SCAN's masses and an electronic permittivity of 6.70 by perturbation theory. It gives a binding energy of 0.08 eV."], "uncertainty_of_the_calculation": {"optical gap": "0.09 eV"}}}, "run_times": {"this_calculation": ["G₀W₀@r²SCAN quasiparticle energies with their ground state, 6 runs (8 atoms): from 22 s (4 k-points, 409 bands, 100 eV screening cutoff) to 12 min (4 k-points, 1,627 bands, 260 eV screening cutoff) on 4 vCPUs (Intel Xeon), summing to 23 min.", "r²SCAN single point with band energies, 4 runs (8 atoms): from 7 s (75 k-points, bands at 5 k-points) to 19 s (6×6×6 k-mesh, bands at 53 k-points) on 4 vCPUs (Intel Xeon), summing to 41 s.", "r²SCAN DFPT permittivity and Born charges with their ground state (8 atoms, 5×5×5 k-mesh, 6×6×6 k-mesh for the field's response in a reduced basis, 10×10×10 k-mesh for the sum of the electric susceptibility): 36 s on 16 vCPUs (AMD EPYC).", "r²SCAN+SOC single point with band energies (8 atoms, 75 k-points, with a search for the band edges over many further k-points): 22 s on 16 vCPUs (AMD EPYC).", "Together these used 1.9 vCPU-hours."]}}